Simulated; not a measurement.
{"formula": "TiMnPd4", "space_group": "C2/m", "property": "plasma frequency and Fermi velocity", "method": {"name": "r²SCAN", "program": "The DFT code and BoltzTraP2 26.3.1", "known_error": "In our tests on 28 metals, its plasma frequencies missed the measured ones by 13% in the median and were mostly too high, most of all in the magnets Fe and FeSn, at 1.7 and 2.6 times the measured."}, "notes": ["BoltzTraP2 interpolated the bands from 315 irreducible k-points. The sums over the Fermi surface are at 300 K, without spin–orbit coupling. The plasma frequency is Drude's, unscreened. All electrons are taken to have one mean free path λ, which isn't calculated. Correlations that make electrons heavier are left out.", "These are the figures of the magnetic order that is given, and can change much with that order.", "The remaining notes are on the crystal's structure and ground state.", "r²SCAN can give a metal moments that are too large, or that the real one lacks, and can choose the wrong order."], "values": {"plasma_frequency_eV": 3.32, "rms_fermi_velocity_1e5_m_per_s": 3.7, "resistivity_times_mean_free_path_1e-16_ohm_m2": 18.0, "lowest_plasma_frequency_eV": 2.28, "highest_plasma_frequency_eV": 4.08, "resistivity_times_mean_free_path_along_best_axis_1e-16_ohm_m2": 13.7, "resistivity_times_mean_free_path_along_worst_axis_1e-16_ohm_m2": 33.6}, "structure": {"cell": {"a": 9.138, "b": 3.562, "c": 5.824, "beta": 108.89}, "sites": [["Ti", "2a", 0, 0, 0], ["Mn", "2c", 0, 0, 0.5], ["Pd", "4i", 0.3418, 0, 0.167], ["Pd", "4i", 0.3401, 0, 0.6732]], "relaxed_in": "r²SCAN", "starting_structure": "a calculated one from the Alexandria database"}, "ground_state": {"method": "r²SCAN", "program": "dft", "energy_above_hull_meV_per_atom": 88, "magnetic_order": "antiferromagnetic"}, "notes_on_the_results": {"notes": ["The plasma frequency is 4.08 eV at 2° from c, 3.36 along b and 2.28 at 2° from the normal to the bc plane, with a root mean square of 3.32. On their own k-mesh, these sums have 0.46 states per eV and atom at the Fermi level.", "The resistivity times λ is 13.7 × 10⁻¹⁶ Ω m² at 5° from c, 15.6 along b and 33.6 at 5° from the normal to the bc plane, with a harmonic mean of 18.0."]}, "run_times": {"this_property": ["r²SCAN single point with band energies, 3 runs (12 atoms, 486 k-points, spin-polarised): from 21 s (bands at 116 k-points) to 56 s (bands at 315 k-points) on 16 vCPUs, summing to 1.9 min.", "BoltzTraP2, band interpolation and Boltzmann transport, 2 runs (12 atoms): 6 s (14 bands, 116 irreducible k-points) and 6 s (16 bands, 315 irreducible k-points) on 4 vCPUs (AMD EPYC).", "Together these used 30 vCPU-minutes."]}}